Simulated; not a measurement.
{"material": "ZrNi₃ on InGaP₂(001)", "family": "metallic compounds on III–V and II–VI semiconductors", "design": {"semiconductor": "InGaP2", "face": "(001)", "contact": "ZrNi3"}, "name": "ZrNi₃ on InGaP₂(001)", "semiconductor": "InGaP2", "semiconductor_face": "(001)", "contact": "ZrNi3", "contact_structure": "relaxed from COD 1523228", "contact_space_group": "P6_3/mmc", "spin": "none, so any magnetic order is left out", "terminating_element": null, "segregated_element": null, "method": "Periodic cells of alternating semiconductor and contact, each with two interfaces and its own orientation of the contact, which takes the strain. The learned potential PET-MAD chose each cell's endings and arrangement. Our DFT code then relaxed all but the semiconductor's middle in r²SCAN (PAW, 480 eV). A barrier joins r²SCAN's Fermi level to the bulk's HSE06 band edges through the electrostatic potential in that middle, with spin–orbit coupling in the valence edge. It and the interface energy are means of the cell's two interfaces. The interface energy is against the bulk semiconductor and the strained contact, whose strain energy is the learned potential's, at the chemical potentials given, which are in the middle of any range that is left free, and against the pure element for any added atoms. That with no reservoir has each cell at the potentials that favour it least, of those that the two crystals allow with the difference between the two mixed elements held as given. A relaxation has settled once its forces are under 0.12 eV/Å and the next step promises under 0.03 eV, or once they are under 0.35 eV/Å and two steps have gained under 0.03 eV.", "check_against_measurements": {"summary": "This method failed its comparison with measurements on such contacts. Against 47 published barriers of cleanly laid contacts on III–V crystals, nearly all pure metals and two on an antimony-covered face, it was 0.30 eV off (root mean square), and 0.19 eV too low on average. The difference between two contacts on one crystal was 0.22 eV off, which is worse than the 0.17 eV of predicting none, though the difference between two semiconductors under one metal did beat that. These compounds, the ordered alloys and interface energies are unchecked. So these values are this method's, and aren't known to be a real contact's.", "properties": {}}, "notes": ["every interface is clean and at 0 K; the search lets the outer 3 to 4 Å of each crystal mix, which for a reactive metal can take up most or all of the contact, as that may be only 11 Å thick", "the search is short and can miss the lowest arrangement, and the barriers have no image lowering or band bending", "the k-mesh is shifted to leave out the zone's centre, so states at a band's very edge aren't sampled; a negative barrier means that the Fermi level lies in the band, and its size is rough", "VASP supplied the band edges' small steps from the k-mesh to the true extrema, and the spin–orbit shift", "the two mixed elements' chemical potentials differ as the energies of formation of InP and GaP do, or as nearly as the contact allows", "InGaP₂ is an ordered crystal, which stands for the alloy with equal parts"], "caution": "Some of these results are doubtful; see the notes after them.", "electron_barrier_eV": 0.57, "hole_barrier_eV": 1.16, "hse06_band_gap_eV": 1.73, "interface_energy_J_per_m2": 0.22, "interface_energy_with_no_reservoir_J_per_m2": 0.69, "values_are": "means over the cells", "cells_without_a_result": 0, "barrier_standard_error_eV": 0.14, "barrier_standard_error_is": "from the 0.14 eV by which such a contact's cells usually scatter", "chemical_potentials_against_the_elements_eV": {"In": -0.35, "Ga": -0.64, "P": -0.35, "Zr": -0.89, "Ni": -0.3}, "cells": [{"contact_face": "(11-20)", "contact_strains_percent": [4.8, -1.9], "area_angstrom2": 80.1, "formula": "Ga19In20Ni66P45Zr25", "electron_barrier_eV": 0.57, "hole_barrier_eV": 1.16, "interface_energy_J_per_m2": 0.22, "rough_electron_barriers_at_the_semiconductors_upper_and_lower_faces_from_the_field_in_its_middle_eV": [0.48, 0.66], "k_mesh": [4, 4, 1], "largest_force_eV_per_angstrom": 0.042, "relaxation_settled": true, "thickest_mixed_layer_angstrom": 3.1, "contact_atoms": 91, "contact_atoms_over_3.6_angstrom_from_the_semiconductors": 50, "structure_from_the_learned_potential": {"lattice_angstrom": [[4.002, 8.004, 0.0], [-8.004, 4.002, 0.0], [-4.057, -1.214, 38.383]], "species": ["Zr", "Zr", "Zr", "Ni", "Ni", "Zr", "Ni", "Ni", "Ni", "Ni", "Ni", "Ni", "Ni", "Ni", "Ni", "Ni", "Ni", "P", "Zr", "Zr", "Zr", "Zr", "P", "P", "Ni", "Ni", "P", "Ni", "Ni", "P", "Zr", "In", "In", "In", "In", "In", "P", "P", "P", "P", "P", "Ga", "Ga", "Ga", "Ga", "Ga", "P", "P", "P", "P", "P", "In", "In", "In", "In", "In", "P", "P", "P", "P", "P", "Ga", "Ga", "Ga", "Ga", "Ga", "P", "P", "P", "P", "P", "In", "In", "In", "In", "In", "P", "P", "P", "P", "P", "Ga", "Ga", "Ga", "Ga", "Ga", "P", "P", "P", "P", "P", "In", "In", "In", "In", "In", "P", "P", "P", "P", "P", "Ni", "Ga", "Ga", "Ga", "Ni", "Ga", "Zr", "P", "Zr", "Ni", "P", "Ni", "P", "Zr", "Zr", "Ni", "P", "P", "Ni", "Ni", "Ni", "Ni", "Ni", "Ni", "Ni", "Ni", "Ni", "Ni", "Zr", "Ni", "Ni", "Zr", "Zr", "Zr", "Ni", "Ni", "Ni", "Ni", "Ni", "Ni", "Ni", "Ni", "Ni", "Ni", "Ni", "Ni", "Zr", "Zr", "Zr", "Zr", "Ni", "Ni", "Ni", "Ni", "Ni", "Ni", "Ni", "Ni", "Ni", "Ni", "Ni", "Ni", "Zr", "Zr", "Zr", "Zr", "Ni", "Ni", "Ni", "Ni", "Ni", "Ni", "Ni", "Ni"], "cartesian_positions_angstrom": [[2.228, 8.007, -15.774], [0.178, 3.985, -15.705], [-1.529, 7.317, -15.627], [2.527, 5.317, -15.661], [-1.878, 9.972, -15.596], [-3.551, 3.343, -15.552], [-3.889, 6.018, -15.602], [0.569, 1.319, -15.515], [-3.655, 8.358, -14.535], [0.243, 8.931, -14.473], [-5.733, 6.984, -14.501], [-3.72, 10.911, -14.429], [-1.883, 5.036, -14.37], [-1.545, 2.416, -14.297], [0.555, 6.356, -14.293], [-5.589, 4.388, -14.24], [2.463, 8.143, -13.262], [-0.163, 4.542, -13.039], [-1.864, 9.537, -12.931], [2.498, 5.261, -12.941], [0.507, 1.943, -12.878], [-3.855, 6.244, -12.889], [-4.126, 3.608, -12.664], [0.474, 7.749, -12.574], [-1.225, 6.424, -12.329], [-3.009, 1.798, -12.278], [-3.876, 11.242, -12.213], [-2.032, 4.018, -12.07], [-5.981, 4.179, -11.726], [-2.542, 7.79, -11.037], [-0.157, 8.023, -10.124], [-1.874, 2.329, -10.062], [-5.892, 6.199, -10.092], [2.144, 5.509, -9.985], [-2.041, 5.349, -9.879], [-2.1, 10.578, -9.807], [0.041, 6.037, -8.396], [0.049, 9.972, -8.348], [0.066, 2.041, -8.433], [-4.003, 5.976, -8.34], [-4.025, 10.022, -8.277], [-4.043, 4.05, -6.99], [-3.946, 7.988, -7.034], [-0.03, 0.051, -7.057], [0.022, 3.949, -7.033], [0.018, 8.005, -6.958], [-6.04, 3.992, -5.721], [2.026, 4.006, -5.738], [2.014, 8.016, -5.711], [-1.996, 4.002, -5.744], [-1.983, 7.997, -5.702], [-2.001, 10.005, -4.164], [-6.003, 6.003, -4.164], [2.001, 6.003, -4.164], [-2.001, 2.001, -4.164], [-2.001, 6.003, -4.164], [0.0, 10.005, -2.616], [-4.002, 6.003, -2.616], [-4.002, 10.005, -2.616], [0.0, 2.001, -2.616], [0.0, 6.003, -2.616], [-4.002, 4.002, -1.308], [-4.002, 8.004, -1.308], [0.0, 0.0, -1.308], [0.0, 4.002, -1.308], [0.0, 8.004, -1.308], [-6.003, 4.002, 0.0], [2.001, 4.002, 0.0], [2.001, 8.004, 0.0], [-2.001, 4.002, 0.0], [-2.001, 8.004, 0.0], [-2.001, 10.005, 1.549], [-6.003, 6.003, 1.549], [2.001, 6.003, 1.549], [-2.001, 2.001, 1.549], [-2.001, 6.003, 1.549], [0.0, 10.005, 3.098], [-4.002, 6.003, 3.098], [-4.002, 10.005, 3.098], [0.0, 2.001, 3.098], [0.0, 6.003, 3.098], [-4.002, 4.002, 4.406], [-4.002, 8.004, 4.406], [0.0, 0.0, 4.406], [0.0, 4.002, 4.406], [0.0, 8.004, 4.406], [-6.001, 3.92, 5.724], [2.004, 4.037, 5.713], [1.975, 7.982, 5.716], [-1.988, 4.019, 5.711], [-1.995, 7.995, 5.757], [-5.9, 5.983, 7.132], [-2.096, 2.001, 7.212], [-1.706, 5.99, 7.3], [1.834, 6.007, 7.315], [-2.087, 9.959, 7.359], [0.045, 2.025, 8.554], [-3.852, 6.038, 8.728], [-0.044, 10.01, 8.876], [-4.191, 10.031, 8.942], [0.097, 6.252, 9.351], [0.884, 8.27, 9.806], [-0.094, 3.878, 9.933], [-0.216, 0.193, 9.927], [-4.14, 4.073, 10.02], [2.072, 5.125, 10.234], [-3.823, 7.914, 10.247], [-2.052, 5.851, 11.095], [-6.174, 3.872, 11.314], [-0.448, 9.646, 11.68], [0.628, 6.775, 11.666], [2.041, 8.432, 11.702], [-0.909, 3.615, 12.054], [1.094, 4.665, 12.18], [-3.911, 9.895, 12.214], [-5.503, 6.433, 12.235], [0.106, 0.894, 12.294], [-3.059, 3.658, 12.454], [-1.308, 7.39, 12.899], [-1.979, 1.824, 13.409], [-5.824, 3.799, 13.498], [2.452, 7.24, 13.575], [-3.64, 5.286, 13.683], [-3.74, 7.729, 13.713], [-0.076, 5.708, 13.701], [0.512, 3.02, 13.756], [-1.793, 9.258, 13.817], [-3.973, 2.824, 14.693], [-3.609, 10.145, 14.89], [2.129, 4.788, 14.872], [-5.489, 6.097, 14.883], [-1.964, 6.739, 14.944], [0.422, 8.159, 14.919], [-1.6, 4.056, 14.943], [0.112, 0.772, 14.931], [-5.831, 3.746, 16.019], [-3.868, 7.768, 16.156], [-3.614, 5.144, 16.129], [-1.626, 9.168, 16.184], [-1.875, 1.758, 16.275], [0.126, 5.752, 16.281], [0.411, 3.136, 16.309], [2.368, 7.136, 16.284], [-1.491, 4.073, 17.523], [0.49, 8.091, 17.52], [0.011, 0.82, 17.523], [2.033, 4.818, 17.504], [-3.915, 2.795, 17.46], [-1.902, 6.79, 17.526], [-5.573, 6.097, 17.515], [-3.572, 10.139, 17.528], [-1.882, 1.761, 18.738], [0.148, 5.766, 18.736], [0.406, 3.129, 18.756], [2.38, 7.14, 18.74], [-5.867, 3.762, 18.907], [-3.879, 7.776, 18.887], [-3.616, 5.13, 18.897], [-1.602, 9.154, 18.91], [-5.506, 6.081, 20.136], [-3.498, 10.085, 20.158], [-3.979, 2.817, 20.101], [-1.979, 6.832, 20.094], [0.088, 0.756, 20.133], [2.114, 4.801, 20.134], [-1.565, 4.118, 20.114], [0.44, 8.11, 20.162], [-5.884, 3.758, 21.375], [-3.871, 7.777, 21.35], [-3.616, 5.142, 21.353], [-1.613, 9.168, 21.36], [-1.847, 1.754, 21.472], [0.188, 5.74, 21.521], [0.402, 3.121, 21.455], [2.382, 7.137, 21.628]]}, "structure_relaxed_in_r2scan": {"lattice_angstrom": [[4.002, 8.004, 0.0], [-8.004, 4.002, 0.0], [-4.048, -1.255, 38.378]], "species": ["Zr", "Zr", "Zr", "Ni", "Ni", "Zr", "Ni", "Ni", "Ni", "Ni", "Ni", "Ni", "Ni", "Ni", "Ni", "Ni", "Ni", "P", "Zr", "Zr", "Zr", "Zr", "P", "P", "Ni", "Ni", "P", "Ni", "Ni", "P", "Zr", "In", "In", "In", "In", "In", "P", "P", "P", "P", "P", "Ga", "Ga", "Ga", "Ga", "Ga", "P", "P", "P", "P", "P", "In", "In", "In", "In", "In", "P", "P", "P", "P", "P", "Ga", "Ga", "Ga", "Ga", "Ga", "P", "P", "P", "P", "P", "In", "In", "In", "In", "In", "P", "P", "P", "P", "P", "Ga", "Ga", "Ga", "Ga", "Ga", "P", "P", "P", "P", "P", "In", "In", "In", "In", "In", "P", "P", "P", "P", "P", "Ni", "Ga", "Ga", "Ga", "Ni", "Ga", "Zr", "P", "Zr", "Ni", "P", "Ni", "P", "Zr", "Zr", "Ni", "P", "P", "Ni", "Ni", "Ni", "Ni", "Ni", "Ni", "Ni", "Ni", "Ni", "Ni", "Zr", "Ni", "Ni", "Zr", "Zr", "Zr", "Ni", "Ni", "Ni", "Ni", "Ni", "Ni", "Ni", "Ni", "Ni", "Ni", "Ni", "Ni", "Zr", "Zr", "Zr", "Zr", "Ni", "Ni", "Ni", "Ni", "Ni", "Ni", "Ni", "Ni", "Ni", "Ni", "Ni", "Ni", "Zr", "Zr", "Zr", "Zr", "Ni", "Ni", "Ni", "Ni", "Ni", "Ni", "Ni", "Ni"], "cartesian_positions_angstrom": [[2.225, 8.044, -15.811], [0.171, 4.031, -15.729], [-1.547, 7.35, -15.636], [2.508, 5.359, -15.661], [-1.888, 9.996, -15.613], [-3.572, 3.38, -15.582], [-3.903, 6.049, -15.588], [0.55, 1.344, -15.5], [-3.679, 8.378, -14.537], [0.265, 8.996, -14.468], [-5.756, 7.01, -14.479], [-3.734, 10.926, -14.459], [-1.893, 5.053, -14.353], [-1.553, 2.466, -14.284], [0.54, 6.378, -14.321], [-5.597, 4.394, -14.221], [2.448, 8.17, -13.317], [-0.16, 4.536, -13.067], [-1.872, 9.556, -12.983], [2.476, 5.294, -12.952], [0.48, 1.928, -12.891], [-3.848, 6.264, -12.907], [-4.121, 3.621, -12.643], [0.458, 7.767, -12.62], [-1.195, 6.414, -12.296], [-3.052, 1.788, -12.198], [-3.891, 11.24, -12.246], [-2.021, 3.992, -12.08], [-5.987, 4.157, -11.734], [-2.484, 7.817, -11.02], [-0.088, 7.995, -10.134], [-1.847, 2.316, -10.054], [-5.903, 6.152, -10.088], [2.129, 5.492, -10.013], [-2.061, 5.354, -9.899], [-2.082, 10.55, -9.82], [0.044, 6.008, -8.388], [0.045, 9.966, -8.353], [0.068, 2.015, -8.403], [-4.008, 5.964, -8.341], [-4.033, 10.008, -8.294], [-4.037, 4.034, -6.994], [-3.938, 7.979, -7.055], [-0.038, 0.028, -7.058], [0.034, 3.944, -7.028], [-0.002, 7.99, -6.96], [-6.04, 3.992, -5.713], [2.038, 4.004, -5.73], [2.0, 8.01, -5.706], [-1.996, 3.999, -5.732], [-1.989, 7.997, -5.695], [-2.001, 10.005, -4.164], [-6.003, 6.003, -4.164], [2.001, 6.003, -4.164], [-2.001, 2.001, -4.164], [-2.001, 6.003, -4.164], [0.0, 10.005, -2.616], [-4.002, 6.003, -2.616], [-4.002, 10.005, -2.616], [0.0, 2.001, -2.616], [0.0, 6.003, -2.616], [-4.002, 4.002, -1.308], [-4.002, 8.004, -1.308], [0.0, 0.0, -1.308], [0.0, 4.002, -1.308], [0.0, 8.004, -1.308], [-6.003, 4.002, 0.0], [2.001, 4.002, 0.0], [2.001, 8.004, 0.0], [-2.001, 4.002, 0.0], [-2.001, 8.004, 0.0], [-2.001, 10.005, 1.549], [-6.003, 6.003, 1.549], [2.001, 6.003, 1.549], [-2.001, 2.001, 1.549], [-2.001, 6.003, 1.549], [0.0, 10.005, 3.098], [-4.002, 6.003, 3.098], [-4.002, 10.005, 3.098], [0.0, 2.001, 3.098], [0.0, 6.003, 3.098], [-4.002, 4.002, 4.406], [-4.002, 8.004, 4.406], [0.0, 0.0, 4.406], [0.0, 4.002, 4.406], [0.0, 8.004, 4.406], [-5.996, 3.928, 5.71], [2.007, 4.044, 5.715], [1.977, 7.975, 5.72], [-1.985, 4.016, 5.71], [-1.995, 8.017, 5.735], [-5.906, 5.98, 7.14], [-2.083, 1.996, 7.234], [-1.724, 6.014, 7.274], [1.895, 6.002, 7.352], [-2.034, 9.972, 7.365], [0.057, 2.042, 8.573], [-3.852, 6.013, 8.707], [-0.022, 10.008, 8.912], [-4.107, 10.055, 8.959], [0.036, 6.308, 9.279], [0.972, 8.24, 9.762], [-0.093, 3.933, 9.918], [-0.306, 0.203, 9.945], [-4.149, 4.085, 10.084], [1.993, 5.289, 10.136], [-4.053, 7.875, 10.166], [-2.112, 5.889, 11.068], [-6.179, 3.815, 11.383], [-0.423, 9.667, 11.724], [0.512, 6.813, 11.644], [1.986, 8.44, 11.729], [-0.822, 3.68, 12.057], [1.204, 4.747, 12.181], [-3.903, 9.822, 12.196], [-5.558, 6.404, 12.289], [0.065, 0.81, 12.281], [-2.978, 3.678, 12.378], [-1.357, 7.419, 12.888], [-1.954, 1.838, 13.416], [-5.838, 3.797, 13.561], [2.429, 7.204, 13.548], [-3.658, 5.219, 13.677], [-3.727, 7.662, 13.711], [-0.057, 5.732, 13.676], [0.478, 2.971, 13.77], [-1.799, 9.271, 13.819], [-3.97, 2.831, 14.726], [-3.615, 10.142, 14.898], [2.131, 4.769, 14.857], [-5.496, 6.081, 14.886], [-1.981, 6.704, 14.934], [0.402, 8.147, 14.918], [-1.605, 4.054, 14.944], [0.087, 0.763, 14.94], [-5.852, 3.742, 16.061], [-3.869, 7.761, 16.152], [-3.628, 5.131, 16.135], [-1.633, 9.161, 16.18], [-1.881, 1.747, 16.285], [0.126, 5.74, 16.277], [0.404, 3.132, 16.308], [2.356, 7.126, 16.277], [-1.5, 4.065, 17.517], [0.486, 8.087, 17.51], [0.007, 0.811, 17.534], [2.022, 4.814, 17.5], [-3.915, 2.789, 17.455], [-1.899, 6.78, 17.509], [-5.575, 6.101, 17.511], [-3.59, 10.124, 17.517], [-1.886, 1.756, 18.746], [0.144, 5.762, 18.738], [0.397, 3.121, 18.745], [2.377, 7.137, 18.738], [-5.876, 3.755, 18.891], [-3.876, 7.767, 18.878], [-3.617, 5.128, 18.886], [-1.607, 9.148, 18.894], [-5.505, 6.071, 20.126], [-3.506, 10.089, 20.143], [-3.985, 2.816, 20.091], [-1.977, 6.825, 20.07], [0.086, 0.761, 20.125], [2.112, 4.782, 20.114], [-1.57, 4.111, 20.104], [0.436, 8.114, 20.15], [-5.886, 3.758, 21.36], [-3.868, 7.773, 21.33], [-3.617, 5.137, 21.342], [-1.616, 9.171, 21.346], [-1.847, 1.75, 21.477], [0.192, 5.736, 21.484], [0.396, 3.12, 21.447], [2.372, 7.134, 21.611]]}}], "notes_on_the_results": {"notes": ["in cell 1 the two interfaces together are rich in the semiconductor's anions, as the search could choose among a face's endings and add atoms; a real contact with fewer to draw on could have another barrier", "in its cell the two crystals have mixed, so the interface isn't abrupt: the barrier there is that of the mixed layer found, and not of the contact's own crystal and face, and the interface energy includes the heat of that reaction, as far as this thin cell and short search let it go", "the search could add or remove atoms at the chemical potentials given, as if from a reservoir, and the interface energy includes what that gained; had the two crystals been their only source, with pure elements left over or the alloy's proportions shifted, the same cells would give 0.69 J/m², or less if those elements reacted in turn", "along (001) this ordered alloy is a stack of pure planes, and the search tried only three of each face's four endings, so which parent compound's layer meets the contact, and a surplus of up to a plane, may come from that limit or from only a slight preference"]}, "run_times": ["structure search with the learned potential PET-MAD (175 atoms): 992 s on 16 vCPUs (AMD EPYC).", "r²SCAN relaxation in our DFT code (175 atoms): 350 s on 16 vCPUs (AMD EPYC).", "r²SCAN single point in our DFT code (175 atoms): 832 s on 60 vCPUs (AMD EPYC)."]}